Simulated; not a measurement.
{"formula": "Ba3IrO5", "space_group": "Immm", "property": "electric field gradients and quadrupole couplings", "method": {"name": "r²SCAN", "program": "our DFT code", "known_error": "In our tests on 74 crystals, none a known magnet or with a U, 83 quadrupole couplings lay typically 10% from the measured ones, but small ones can be far off, and in four salts with nearly degenerate d orbitals Fe's Mössbauer splittings were mostly 1.6 to 3 times too large."}, "notes": ["The gradients are for atoms at rest. Vzz is the tensor's principal value of largest size. A coupling is the size of eQVzz/h, for the isotope's tabulated quadrupole moment Q (Stone, IAEA, INDC(NDS)-0833, 2021). A site's number counts its element's sites in the structure's order. The gradients are calculated with harder PAW data than usual, which can change the gradients at elements other than Ir by about a tenth.", "Spin–orbit coupling is left out, which can move the gradients at and beside Ir. In our tests it moved some heavy elements' by next to nothing, and Bi's in Bi₂Se₃ by over half.", "The gradient at Ir is less sure than the known error says. In our repeats of gradients over 0.3 × 10²¹ V/m² that passed our other checks, our DFT code's and VASP's sizes differed by over a quarter at 17 of 48 sites of Ni and 12 of 44 of Ir, against 4% of all others.", "The gradients are those of the magnetic state, whose order, uneven filling of the orbitals or slight distortion can give a site a gradient or an asymmetry that the structure's symmetry forbids. Where it makes a site's atoms differ, the largest is given. An NQR line leaves out the hyperfine field of that order, which would split it.", "The remaining notes are on the crystal's structure and ground state.", "Without a U, r²SCAN can turn an insulating oxide or halide with moments into a metal.", "r²SCAN can give a metal moments that are too large, or that the real one lacks, and can choose the wrong order."], "caution": "Some of these results are doubtful; see the notes after them.", "structure": {"cell": {"a": 3.881, "b": 6.183, "c": 12.504}, "sites": [["Ba", "2a", 0, 0, 0], ["Ba", "4j", 0.5, 0, 0.2855], ["Ir", "2c", 0.5, 0.5, 0], ["O", "2d", 0.5, 0, 0.5], ["O", "8l", 0, 0.2368, 0.3815]], "relaxed_in": "r²SCAN", "starting_structure": "a calculated one, made by putting other elements into a structure from the Materials Project or the Crystallography Open Database and relaxing it with the learned potential PET-OMat"}, "values": {"sites": {"Ba1": {"Vzz_1e21_V_per_m2": 14.0, "asymmetry": 0.26, "isotope": "137Ba", "quadrupole_coupling_size_MHz": 79.8, "highest_NQR_line_MHz": 40.3}, "Ba2": {"Vzz_1e21_V_per_m2": -12.8, "asymmetry": 0.43, "isotope": "137Ba", "quadrupole_coupling_size_MHz": 73.3, "highest_NQR_line_MHz": 37.8}, "O1": {"Vzz_1e21_V_per_m2": 10.7, "asymmetry": 0.2, "isotope": "17O", "quadrupole_coupling_size_MHz": 6.63, "highest_NQR_line_MHz": 1.97}, "O2": {"Vzz_1e21_V_per_m2": 8.94, "asymmetry": 0.17, "isotope": "17O", "quadrupole_coupling_size_MHz": 5.53, "highest_NQR_line_MHz": 1.65}}}, "ground_state": {"method": "r²SCAN", "program": "our DFT code", "energy_above_hull_meV_per_atom": 21, "magnetic_order": "ferromagnetic", "kind_of_order_is_decided_in_this_method": false}, "notes_on_the_results": {"notes": ["At Ir, a coarser mesh of k-points changes the gradient by 9%.", "By Löwdin's projections, Ir's d orbitals hold 7.06 electrons, and dxy + dx²−y² − (dxz + dyz)/2 − dz² is +0.37, with z along the axis of Vzz. These counts move charge from anions to cations, so they compare only between sites with like neighbours, and to about 0.03 electron. A positive imbalance makes Vzz more positive, but uneven p orbitals, which aren't counted, often outweigh it.", "At Ba1, Ba2, O1 and O2, a coarser mesh of k-points may change the gradient by up to a quarter, or by 0.04 × 10²¹ V/m² where it is small.", "The remaining notes are on the crystal's structure and ground state.", "The magnetic order is undecided, since the lowest states are too close to rank with confidence.", "Spin–orbit coupling takes the ground state's largest spin moment from 0.35 to 0.22 μB."]}, "run_times": {"this_property": ["Our DFT code, r²SCAN single point with electric field gradients (9 atoms, 3,000 k-points, spin-polarised, 800 eV cutoff): 12 min on 32 vCPUs (AMD EPYC).", "Our DFT code, r²SCAN single point with electric field gradients (9 atoms, 1,280 k-points, spin-polarised, 800 eV cutoff): 63 s on 16 vCPUs (AMD EPYC).", "Our DFT code, r²SCAN single point (9 atoms, 648 k-points, spin-polarised): 21 s on 16 vCPUs (AMD EPYC).", "Together these used 6.5 vCPU-hours."]}}